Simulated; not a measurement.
{"formula": "Hf3NiZn2Al3", "space_group": "P-62m", "property": "optical response and colour of a metal", "method": {"name": "r²SCAN", "program": "dft", "known_error": "In our tests on 21 metals, its reflectance near 633 nm missed the measured one by 4 percentage points in the median, but by 19 to 28 in copper, TiN and AuAl₂, and in an earlier test by 38 in VN."}, "notes": ["The spectrum is that of independent particles, without local fields or spin–orbit coupling. The free electrons' damping isn't calculated, but taken as 0.1 eV. The transitions between bands are smeared by 0.1 eV, and their lifetimes, which would smooth peaks and dips, are left out.", "A reflectance is a flat surface's at normal incidence, and the colour is that of its mirror reflection in daylight. They and ε are means over polarisations. The film is free-standing and has that mean ε, and the sunlight is AM1.5G. The sphere is far smaller than the wavelength, and a value for a range is a mean over photon energy.", "The lowest plasmon is taken as the first energy at which ε₁ rises through zero with an ε₂ under 2, or under 5 if that zero is sharp. The strongest peak of energy loss can lie far higher. Over 8 eV ε₁ often grazes zero, so the plasmon can be many eV wide, and another zero could have counted. Its energy hasn't been tested against measurement."], "values": {"unscreened_plasma_energy_of_free_electrons_eV": 3.09, "least_unscreened_plasma_energy_over_polarisations_eV": 3.01, "polarisation_of_plasmon_and_onset": "none, as they are those of the mean ε", "lowest_plasmon_eV": 16.16, "interband_onset_eV": null, "reflectance_percent": {"450 nm": 53, "550 nm": 56, "633 nm": 56, "650 nm": 56}, "permittivity_at_633_nm": {"ε1": 3.8, "ε2": 27}, "interband_ε2": {"0.5 eV": 33, "0.75 eV": 22, "1 eV": 26, "1.25 eV": 32, "1.5 eV": 30, "2 eV": 26, "3 eV": 13, "5 eV": 9.7}, "colour_CIELAB": {"L*": 79, "a*": -1, "b*": 3, "C*": 3}, "sunlight_absorbed_by_an_opaque_piece_percent": 45, "daylight_through_a_10_nm_film_percent": 19, "width_of_hyperbolic_range_eV": 0.0, "absorption_of_a_small_sphere_in_water_um2_per_um3": {"400 to 700 nm": 13, "700 to 1350 nm": 3.9}, "mean_interband_ε2_from_800_to_2500_nm": 28}, "structure": {"cell": {"a": 6.527, "c": 3.969}, "sites": [["Hf", "3f", 0.4092, 0, 0], ["Ni", "1a", 0, 0, 0], ["Zn", "2d", "1/3", "2/3", 0.5], ["Al", "3g", 0.7603, 0, 0.5]], "relaxed_in": "r²SCAN", "starting_structure": "a guess, made by putting other elements into another crystal's structure, and relaxing or resizing it with learned potentials"}, "ground_state": {"method": "r²SCAN", "program": "dft", "energy_above_hull_meV_per_atom": 0, "magnetic_order": "none"}, "notes_on_the_results": {"notes": ["The free electrons' plasma energy is 3.09 eV (3.1 across c and 3.0 along c). The mean ε₁ first rises through zero at 0.61 eV, but with an ε₂ of 34 that is too damped to count as a plasmon. The lowest zero that is sharp, or has little loss, is the plasmon at 16.16 eV.", "Up to 8 eV, the mean ε₂ of the transitions between bands has a local peak of 32 at 1.3 eV. It is already over 1 at 0.3 eV, the lowest energy that is looked at, so no onset is given. A clear window, in which it stays under 1 just above the plasmon, is looked for only where the plasmon lies under 5 eV.", "At 633 nm, depending on the polarisation, it reflects 57% across c and 55% along c, a contrast of 3 points by the unrounded values.", "The absorption of a small sphere of it in water has no strong, clear peak between 0.5 and 5 eV, but rises to 50 μm² per μm³ by 5 eV. The sphere's plasmon needs ε₁ near −3.5 and a small ε₂.", "From 2.92 eV to 4.55 eV, ε₁ is negative for one polarisation and positive for another, and that is the widest of several such stretches. But to count as hyperbolic it has to be larger in size than ε₂ in both, and no such range is 0.05 eV wide. Within that stretch it comes nearest at 3.74 eV, where ε is −2.5 + 12i across c and 2.3 + 11i along c."]}, "run_times": {"this_property": ["r²SCAN single point with independent-particle optics (9 atoms, 539 k-points, 132 bands, k·p interpolation between the k-points): 89 s on 4 vCPUs (AMD EPYC)."]}}